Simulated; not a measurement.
{"formula": "CaAg11Al", "space_group": "C2/m", "property": "electric field gradients and quadrupole couplings", "method": {"name": "r²SCAN", "program": "dft", "known_error": "In our tests on 74 crystals, 83 quadrupole couplings of various elements lay typically 10% from the measured ones, and within 25% four times in five, though small ones can be far off."}, "notes": ["The gradients are for atoms at rest. Vzz is the tensor's principal value of largest size. A coupling is the size of eQVzz/h, for the isotope's tabulated quadrupole moment Q (Stone, IAEA, INDC(NDS)-0833, 2021). A site's number counts its element's sites in the structure's order."], "caution": "Some of these results are doubtful; see the notes after them.", "values": {"sites": {"Ca": {"Vzz_1e21_V_per_m2": -0.5, "asymmetry": 0.14, "isotope": "43Ca", "quadrupole_coupling_size_MHz": 0.493, "highest_NQR_line_MHz": 0.105}, "Ag1": {"Vzz_1e21_V_per_m2": 5.08, "asymmetry": 0.73}, "Ag2": {"Vzz_1e21_V_per_m2": -6.74, "asymmetry": 0.88}, "Ag3": {"Vzz_1e21_V_per_m2": -7.03, "asymmetry": 0.03}, "Ag4": {"Vzz_1e21_V_per_m2": 3.89, "asymmetry": 0.91}, "Al": {"Vzz_1e21_V_per_m2": -1.85, "asymmetry": 0.23, "Vzz_axis": "at 37° to its shortest bond (to Ag)", "isotope": "27Al", "quadrupole_coupling_size_MHz": 6.55, "highest_NQR_line_MHz": 1.94}}}, "structure": {"cell": {"a": 5.397, "b": 13.416, "c": 7.152, "beta": 110.47}, "sites": [["Ca", "2a", 0, 0, 0], ["Ag", "2c", 0, 0, 0.5], ["Ag", "4e", 0.25, 0.25, 0], ["Ag", "8j", 0.0957, 0.3929, 0.2203], ["Ag", "8j", 0.1705, 0.1751, 0.3539], ["Al", "2d", 0, 0.5, 0.5]], "relaxed_in": "r²SCAN", "starting_structure": "a calculated one from the Alexandria database"}, "ground_state": {"method": "r²SCAN", "program": "dft", "energy_above_hull_meV_per_atom": 15, "magnetic_order": "none"}, "notes_on_the_results": {"notes": ["By Löwdin's projections, Al's p orbital along the axis of Vzz holds 1.01 electrons, and the two across it 0.94 each on average. These counts move charge from anions to cations, so they compare only between sites with like neighbours, and to about 0.03 electron. In our tests an imbalance of under 0.2 electron followed the gradient poorly.", "At Ca, Ag1, Ag2, Ag3 and Ag4, a coarser mesh of k-points may change the gradient by up to a quarter, or by 0.04 × 10²¹ V/m² where it is small.", "Where the asymmetry is near 1, Vzz's sign and axis say little."]}, "run_times": {"this_property": ["r²SCAN single point with electric field gradients, 2 runs (13 atoms): 19 s (420 k-points) and 33 s (756 k-points) on 16 vCPUs (AMD EPYC).", "r²SCAN single point (13 atoms, 420 k-points): 27 s on 16 vCPUs (AMD EPYC).", "Together these used 21 vCPU-minutes."]}}